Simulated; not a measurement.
{"formula": "HoCo4B", "space_group": "P6/mmm", "property": "magnetic moments under pressure", "method": {"name": "r²SCAN, from cells of slightly less and more volume with the shape and atoms relaxed, at 0 K", "program": "our DFT code", "known_error": "In our tests of r²SCAN on three strongly magnetic metals, the net moment's fall with pressure was within 12% of the measured one in two of them, but three times too small in YFe₂, and in 29 crystals whose d ln m/d ln V was 1 or more, another meta-GGA found no magnetic order in half, and typically differed by a factor of two in the rest; none of those tests used our PAW files with 4f in the core."}, "notes": ["The remaining notes are on the crystal's structure and ground state.", "Ho is calculated as trivalent, with its 4f electrons held in the core, so their moment and levels are left out. Its PAW file is pslibrary's, regenerated with an added f projector that was set by agreement with VASP.", "r²SCAN puts the magnetic metals Cr, Fe and Co too low in energy beside many of their compounds, so one that has been made can seem unstable, most of all where that element is among its competing phases.", "r²SCAN can give a metal moments that are too large, or that the real one lacks, and can choose the wrong order."], "caution": "The crystal's structure or ground state is in some doubt; see the notes after the results.", "values": {"log_moment_slope_with_log_volume": 1.19, "hydrostatic_bulk_modulus_GPa": 170}, "structure": {"cell": {"a": 4.993, "c": 6.752}, "sites": [["Ho", "1a", 0, 0, 0], ["Ho", "1b", 0, 0, 0.5], ["Co", "2c", "1/3", "2/3", 0], ["Co", "6i", 0.5, 0, 0.2858], ["B", "2d", "1/3", "2/3", 0.5]], "relaxed_in": "r²SCAN", "starting_structure": "a calculated one from the Materials Project"}, "ground_state": {"method": "r²SCAN", "program": "our DFT code", "energy_above_hull_meV_per_atom": 47, "magnetic_order_without_4f_moments": "ferromagnetic", "kind_of_order_is_decided_in_this_method": false}, "notes_on_the_results": {"notes": ["With 2% less and more volume (steps of 0.02 in ln V), and the shape and atoms relaxed, in the same magnetic order, the pressure changes by +3.58 and −3.23 GPa, which is a bulk modulus of 170 GPa. Each 1% of volume changes a by 0.37% and c by 0.26%.", "The integral of the spin density's size, which is 1.05 μB per atom, changes by −2.25% when squeezed and by +2.51% when stretched, so d ln m/d ln V is 1.19. The net moment changes by −0.076 and +0.091 μB per formula unit.", "The remaining notes are on the crystal's structure and ground state.", "The magnetic order is undecided, since no other order was obtained on this structure.", "A distortion to a lower symmetry strains the crystal by up to 1.3% and shifts atoms by up to 0.03 Å, which is averaged out in the structure that is given."]}, "run_times": {"this_property": ["Our DFT code, r²SCAN relaxation in a fixed cell, 6 runs (12 atoms, 576 k-points, spin-polarised): from 28 s (2 steps) to 63 s (4 steps) on 16 vCPUs (AMD EPYC), summing to 4.8 min."]}}